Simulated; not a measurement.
{"material": "amorphous Hf₀.₉Sc₀.₁O₁.₉₅ on AlGaAs₂", "family": "amorphous insulators on silicon, germanium and other cubic channels", "design": {"channel": "AlGaAs2", "host": "Hf", "guest": "Sc", "share": 0.1, "nitrogen": 0}, "what": "one periodic stack of amorphous Hf₀.₉Sc₀.₁O₁.₉₅ and AlGaAs₂(001), with two interfaces", "formula": "Al24Ga24Hf39Sc4As40O96", "method": "A stack is periodic, with two abrupt interfaces on AlGaAs₂(001), and has no native oxide, interlayer, hydrogen or fixed charge. Both of the channel's faces end in Al and Ga. The insulator has just enough extra anions to take the electrons of the faces' cut bonds. The channel is an unstrained, ordered cell of eight atoms, and not a random alloy. The insulator was melted and quenched between the faces by the learned potential PET-MAD, with every mass set to 25 u, under restraints that keep the channel whole, its back bonds free of anions, the anions apart and the film unpolarised. Then r²SCAN relaxed it for up to about eight steps at one k-point, with the channel's inner planes held, and lined up the two sides by the potentials at their atoms. The insulator's edges are medians over 6 cells of the glass alone, which PET-MAD quenched and r²SCAN relaxed. They are from PBE0 with 1/ε∞ of exact exchange, in one snapshot of PET-MAD's zero-point and 300 K vibrations. The channel's edges are HSE06's at r²SCAN's lattice, with the valence edge raised as spin–orbit coupling raises r²SCAN's. The code is our DFT code, but for the channel's lattice and spin–orbit shift and the glass's ε∞, which are VASP's.", "check_against_measurements": {"summary": "This method failed its check, against internal photoemission from one group on 12 channels and photoemission from seven groups on silicon. Between channels, a change in the insulator's conduction edge over the channel's valence edge was 0.68 eV off (root mean square), where 0.5 was allowed and predicting no change gives 0.70. A change of insulator was 0.69 eV off for electrons, against 0.64, and 0.87 for holes, against 0.92. Without silica, both were about twice as far off as predicting no change. Against internal photoemission, the conduction edges of insulators other than silica lay 0.5 eV too low on silicon, on average, and 0.5 eV too high on germanium. Barriers for holes were 0.7 eV too high on average, and Al₂O₃'s and HfO₂'s on silicon 0.9 to 2.3 eV too high. Nine of the alloy channels weren't compared, SiGe among them. The channel's gap, which the barrier for electrons subtracts, is unchecked, as are the density, the permittivity and the bonds.", "properties": {}}, "caveats": ["The potential feels no long-range field, and it sets where the ions near the interface end up, and so the interface's dipole. Melting eight pairs again in r²SCAN moved their mean barriers by up to 0.7 eV, and the standard errors leave that out.", "A stack has a gap if r²SCAN gives it over 0.3 eV at its one k-point. The others are averaged in, and the mean is unsound if they are the majority.", "By our own rule, a cell is partly crystallised if its cations' strongest Bragg peak is over half a perfect crystal's. Glassy ones have 0.15 to 0.4 of it, and some lie between.", "The hybrid's gaps of these glasses can miss those of real films by about 2 eV either way. Silica's is 9.9 eV against a measured 8.9 (Afanas'ev and Stesmans, 2000)."], "this_stack": {"electron_barrier_ev": 1.148, "hole_barrier_ev": 3.18, "r2scan_gap_at_one_k_point_ev": 2.127}, "mean_of_all_stacks": {"electron_barrier_ev": 1.305, "hole_barrier_ev": 3.021, "percent_with_a_gap": 100.0}, "partly_crystallised": false, "strongest_bragg_peak_of_the_cations": 0.281, "mean_atom_of_the_channel_faces": {"bonds_to_insulator_anions": 1.938, "bonds_to_insulator_cations": 0.312, "bonds_along_the_face": 0.0, "share_with_under_four_bonds": 0.062}, "largest_force_left_ev_angstrom": 0.081, "quench_ps": 13.8, "structure_from_learned_potential": {"lattice_angstrom": [[11.347, 0.0, 0.0], [0.0, 11.347, 0.0], [0.0, 0.0, 31.527]], "sites_fractional": [["Al", 0.0563, 0.0196, 0.4533], ["Ga", 0.2201, 0.2534, 0.4516], ["Al", 0.9779, 0.4653, 0.4595], ["Ga", 0.2793, 0.7957, 0.4556], ["Al", 0.487, 0.0039, 0.4411], ["Ga", 0.7808, 0.2767, 0.4343], ["Al", 0.5219, 0.5367, 0.4546], ["Ga", 0.7451, 0.7485, 0.4482], ["As", 0.1138, 0.384, 0.4045], ["As", 0.3672, 0.1436, 0.4046], ["As", 0.1415, 0.8823, 0.4029], ["As", 0.3743, 0.6335, 0.41], ["As", 0.6148, 0.3823, 0.4067], ["As", 0.8858, 0.1104, 0.407], ["As", 0.6255, 0.8774, 0.4022], ["As", 0.8919, 0.6292, 0.4112], ["Al", 1.0, 0.2489, 0.3604], ["Ga", 0.2581, 0.0083, 0.3584], ["Al", 0.0065, 0.7524, 0.362], ["Ga", 0.2494, 0.5036, 0.3626], ["Al", 0.5006, 0.2539, 0.3599], ["Ga", 0.7536, 0.0014, 0.3597], ["Al", 0.4992, 0.7483, 0.3602], ["Ga", 0.7554, 0.5082, 0.363], ["As", 0.1246, 0.125, 0.3149], ["As", 0.3754, 0.375, 0.3149], ["As", 0.1246, 0.625, 0.3149], ["As", 0.3754, 0.875, 0.3149], ["As", 0.6246, 0.125, 0.3149], ["As", 0.8754, 0.375, 0.3149], ["As", 0.6246, 0.625, 0.3149], ["As", 0.8754, 0.875, 0.3149], ["Al", 0.0, 0.0, 0.2699], ["Ga", 0.25, 0.25, 0.2699], ["Al", 0.0, 0.5, 0.2699], ["Ga", 0.25, 0.75, 0.2699], ["Al", 0.5, 0.0, 0.2699], ["Ga", 0.75, 0.25, 0.2699], ["Al", 0.5, 0.5, 0.2699], ["Ga", 0.75, 0.75, 0.2699], ["As", 0.1246, 0.375, 0.225], ["As", 0.3754, 0.125, 0.225], ["As", 0.1246, 0.875, 0.225], ["As", 0.3754, 0.625, 0.225], ["As", 0.6246, 0.375, 0.225], ["As", 0.8754, 0.125, 0.225], ["As", 0.6246, 0.875, 0.225], ["As", 0.8754, 0.625, 0.225], ["Al", 0.0, 0.25, 0.18], ["Ga", 0.25, 0.0, 0.18], ["Al", 0.0, 0.75, 0.18], ["Ga", 0.25, 0.5, 0.18], ["Al", 0.5, 0.25, 0.18], ["Ga", 0.75, 0.0, 0.18], ["Al", 0.5, 0.75, 0.18], ["Ga", 0.75, 0.5, 0.18], ["As", 0.1246, 0.125, 0.135], ["As", 0.3754, 0.375, 0.135], ["As", 0.1246, 0.625, 0.135], ["As", 0.3754, 0.875, 0.135], ["As", 0.6246, 0.125, 0.135], ["As", 0.8754, 0.375, 0.135], ["As", 0.6246, 0.625, 0.135], ["As", 0.8754, 0.875, 0.135], ["Al", 0.003, 0.995, 0.0926], ["Ga", 0.2491, 0.2541, 0.0886], ["Al", 0.0027, 0.4979, 0.0878], ["Ga", 0.2542, 0.7459, 0.0886], ["Al", 0.5034, 0.9978, 0.088], ["Ga", 0.7517, 0.2469, 0.0915], ["Al", 0.4945, 0.5077, 0.0885], ["Ga", 0.7518, 0.7474, 0.0902], ["As", 0.1263, 0.3776, 0.0406], ["As", 0.3805, 0.1305, 0.0432], ["As", 0.1198, 0.8689, 0.0465], ["As", 0.3823, 0.642, 0.039], ["As", 0.6231, 0.3711, 0.0496], ["As", 0.8791, 0.1177, 0.0505], ["As", 0.6324, 0.8683, 0.0435], ["As", 0.8733, 0.6223, 0.0417], ["Al", 0.9996, 0.2311, 0.0024], ["Ga", 0.2248, 0.0213, 0.0081], ["Al", 0.9853, 0.7636, 0.9981], ["Ga", 0.2759, 0.4898, 0.9982], ["Al", 0.4893, 0.2751, 0.9988], ["Ga", 0.779, 0.9802, 0.0028], ["Al", 0.547, 0.7409, 0.9875], ["Ga", 0.7234, 0.5079, 0.0026], ["O", 0.5665, 0.8371, 0.9457], ["O", 0.2443, 0.7471, 0.5134], ["Hf", 0.4883, 0.9436, 0.6961], ["Hf", 0.2043, 0.1453, 0.7892], ["O", 0.3134, 0.2378, 0.7453], ["Hf", 0.0591, 0.1575, 0.6817], ["Hf", 0.045, 0.4921, 0.6544], ["O", 0.0366, 0.495, 0.5104], ["O", 0.4198, 0.4055, 0.8922], ["Hf", 0.3606, 0.2163, 0.6828], ["Hf", 0.5861, 0.7028, 0.6317], ["Hf", 0.4189, 0.0458, 0.8482], ["O", 0.0551, 0.9374, 0.8985], ["Hf", 0.8007, 0.9612, 0.6844], ["O", 0.9537, 0.5587, 0.7037], ["Hf", 0.8096, 0.8487, 0.5666], ["Hf", 0.891, 0.0307, 0.8491], ["O", 0.5902, 0.5421, 0.7535], ["O", 0.9736, 0.1407, 0.8959], ["O", 0.4446, 0.0897, 0.6441], ["O", 0.0031, 0.6109, 0.7938], ["O", 0.2025, 0.5072, 0.85], ["O", 0.725, 0.3593, 0.6706], ["O", 0.5456, 0.9143, 0.8484], ["O", 0.7751, 0.5381, 0.825], ["O", 0.4821, 0.543, 0.5092], ["Hf", 0.9269, 0.8214, 0.9105], ["O", 0.699, 0.709, 0.5856], ["O", 0.5162, 0.3336, 0.7093], ["O", 0.578, 0.872, 0.6494], ["Hf", 0.5983, 0.5219, 0.8212], ["Hf", 0.5878, 0.0896, 0.604], ["O", 0.3582, 0.2224, 0.8255], ["O", 0.7015, 0.0918, 0.655], ["O", 0.574, 0.0475, 0.4839], ["O", 0.9728, 0.0977, 0.6333], ["O", 0.8854, 0.8675, 0.9744], ["Hf", 0.1454, 0.0872, 0.9224], ["Hf", 0.291, 0.9947, 0.6131], ["O", 0.4853, 0.0794, 0.9035], ["O", 0.2625, 0.3533, 0.4941], ["O", 0.5406, 0.0982, 0.8023], ["O", 0.7548, 0.7834, 0.5081], ["O", 0.5718, 0.3487, 0.815], ["O", 0.7232, 0.1235, 0.879], ["O", 0.711, 0.0649, 0.9589], ["Hf", 0.1105, 0.5869, 0.9045], ["O", 0.4957, 0.1196, 0.7179], ["O", 0.664, 0.9561, 0.725], ["O", 0.1361, 0.814, 0.784], ["O", 0.9479, 0.8498, 0.8373], ["O", 0.6502, 0.619, 0.4628], ["Hf", 0.0381, 0.9268, 0.7454], ["O", 0.1592, 0.7284, 0.8628], ["O", 0.2141, 0.8263, 0.5996], ["O", 0.8794, 0.4993, 0.6234], ["O", 0.3108, 0.503, 0.5717], ["Hf", 0.9931, 0.2918, 0.8656], ["Hf", 0.3753, 0.5164, 0.633], ["O", 0.5688, 0.5043, 0.6282], ["O", 0.0626, 0.3279, 0.6777], ["O", 0.219, 0.5304, 0.9454], ["O", 0.0317, 0.7041, 0.9485], ["O", 0.7671, 0.0195, 0.8049], ["O", 0.89, 0.8272, 0.7223], ["O", 0.2555, 0.9864, 0.954], ["Hf", 0.7509, 0.3793, 0.5994], ["O", 0.4219, 0.681, 0.6044], ["O", 0.0574, 0.9081, 0.4905], ["O", 0.1163, 0.8651, 0.6964], ["O", 0.8843, 0.6671, 0.8825], ["O", 0.1182, 0.1445, 0.4728], ["Hf", 0.8826, 0.696, 0.6784], ["Hf", 0.5215, 0.9301, 0.5243], ["O", 0.7065, 0.6463, 0.6778], ["O", 0.3461, 0.3512, 0.6469], ["O", 0.1546, 0.0232, 0.5729], ["Hf", 0.4856, 0.2424, 0.7737], ["O", 0.171, 0.2649, 0.9039], ["Sc", 0.654, 0.6289, 0.5267], ["O", 0.7358, 0.4383, 0.9483], ["O", 0.7181, 0.7667, 0.7957], ["O", 0.1056, 0.1313, 0.985], ["O", 0.0311, 0.6931, 0.6435], ["Hf", 0.374, 0.6514, 0.5417], ["O", 0.4656, 0.6084, 0.687], ["O", 0.8019, 0.3295, 0.8774], ["O", 0.9231, 0.0569, 0.7135], ["O", 0.4803, 0.8365, 0.7479], ["O", 0.3359, 0.887, 0.6662], ["O", 0.761, 0.4973, 0.5511], ["O", 0.8633, 0.2622, 0.5788], ["Hf", 0.4454, 0.6614, 0.7525], ["O", 0.225, 0.5777, 0.6605], ["O", 0.4307, 0.0094, 0.5705], ["Hf", 0.2769, 0.3494, 0.8646], ["Sc", 0.723, 0.2167, 0.8232], ["O", 0.7919, 0.9163, 0.892], ["Hf", 0.1717, 0.4068, 0.5432], ["O", 0.6161, 0.253, 0.5947], ["Hf", 0.7508, 0.2343, 0.9324], ["O", 0.2782, 0.622, 0.7553], ["O", 0.8914, 0.2631, 0.9661], ["Hf", 0.0896, 0.8664, 0.5477], ["O", 0.6656, 0.9692, 0.5652], ["Hf", 0.9937, 0.1431, 0.5746], ["Hf", 0.6211, 0.9705, 0.9102], ["O", 0.1336, 0.0846, 0.735], ["Hf", 0.1492, 0.9034, 0.841], ["O", 0.6864, 0.2317, 0.7578], ["Hf", 0.6159, 0.493, 0.6925], ["O", 0.6207, 0.5327, 0.8852], ["O", 0.0543, 0.0302, 0.8092], ["O", 0.96, 0.7426, 0.5595], ["O", 0.1301, 0.28, 0.8226], ["O", 0.0839, 0.5012, 0.5912], ["Hf", 0.1926, 0.7554, 0.6568], ["O", 0.9327, 0.9747, 0.5575], ["O", 0.8971, 0.2027, 0.8214], ["O", 0.2233, 0.122, 0.6557], ["O", 0.581, 0.2789, 0.9523], ["O", 0.5152, 0.7565, 0.5328], ["O", 0.1187, 0.2615, 0.5681], ["Sc", 0.939, 0.5623, 0.5637], ["Hf", 0.6343, 0.9161, 0.7904], ["Hf", 0.1678, 0.6394, 0.8035], ["O", 0.8664, 0.3668, 0.4678], ["O", 0.3996, 0.9032, 0.4725], ["O", 0.992, 0.4584, 0.8937], ["Hf", 0.8648, 0.6922, 0.8178], ["O", 0.4637, 0.6308, 0.8137], ["O", 0.8306, 0.8485, 0.6366], ["O", 0.4091, 0.4, 0.9818], ["O", 0.2911, 0.9925, 0.8007], ["Sc", 0.8036, 0.5023, 0.8913], ["Hf", 0.6551, 0.2183, 0.6991], ["O", 0.5902, 0.5943, 0.9766], ["O", 0.2459, 0.0352, 0.8724], ["Hf", 0.5402, 0.4517, 0.9345]]}, "structure_after_r2scan": {"lattice_angstrom": [[11.347, 0.0, 0.0], [0.0, 11.347, 0.0], [0.0, 0.0, 31.527]], "sites_fractional": [["Al", 0.0535, 0.016, 0.4521], ["Ga", 0.2192, 0.2499, 0.4506], ["Al", 0.9749, 0.4651, 0.4583], ["Ga", 0.2779, 0.7904, 0.4548], ["Al", 0.4853, 0.0009, 0.4411], ["Ga", 0.7784, 0.2731, 0.4348], ["Al", 0.5213, 0.5307, 0.4533], ["Ga", 0.7408, 0.7461, 0.4483], ["As", 0.1128, 0.3824, 0.4043], ["As", 0.3666, 0.1418, 0.4049], ["As", 0.1409, 0.8785, 0.4027], ["As", 0.3731, 0.6303, 0.4098], ["As", 0.6152, 0.379, 0.4061], ["As", 0.8835, 0.1085, 0.4072], ["As", 0.6241, 0.8756, 0.4023], ["As", 0.8893, 0.6291, 0.4112], ["Al", 0.9987, 0.2477, 0.3605], ["Ga", 0.2569, 0.0068, 0.3585], ["Al", 0.0053, 0.7515, 0.3616], ["Ga", 0.2482, 0.5019, 0.3621], ["Al", 0.4993, 0.2519, 0.3595], ["Ga", 0.7518, 1.0, 0.3594], ["Al", 0.4977, 0.7469, 0.3602], ["Ga", 0.7547, 0.5071, 0.3629], ["As", 0.1246, 0.125, 0.3149], ["As", 0.3754, 0.375, 0.3149], ["As", 0.1246, 0.625, 0.3149], ["As", 0.3754, 0.875, 0.3149], ["As", 0.6246, 0.125, 0.3149], ["As", 0.8754, 0.375, 0.3149], ["As", 0.6246, 0.625, 0.3149], ["As", 0.8754, 0.875, 0.3149], ["Al", 0.0, 0.0, 0.2699], ["Ga", 0.25, 0.25, 0.2699], ["Al", 0.0, 0.5, 0.2699], ["Ga", 0.25, 0.75, 0.2699], ["Al", 0.5, 0.0, 0.2699], ["Ga", 0.75, 0.25, 0.2699], ["Al", 0.5, 0.5, 0.2699], ["Ga", 0.75, 0.75, 0.2699], ["As", 0.1246, 0.375, 0.225], ["As", 0.3754, 0.125, 0.225], ["As", 0.1246, 0.875, 0.225], ["As", 0.3754, 0.625, 0.225], ["As", 0.6246, 0.375, 0.225], ["As", 0.8754, 0.125, 0.225], ["As", 0.6246, 0.875, 0.225], ["As", 0.8754, 0.625, 0.225], ["Al", 0.0, 0.25, 0.18], ["Ga", 0.25, 0.0, 0.18], ["Al", 0.0, 0.75, 0.18], ["Ga", 0.25, 0.5, 0.18], ["Al", 0.5, 0.25, 0.18], ["Ga", 0.75, 0.0, 0.18], ["Al", 0.5, 0.75, 0.18], ["Ga", 0.75, 0.5, 0.18], ["As", 0.1246, 0.125, 0.135], ["As", 0.3754, 0.375, 0.135], ["As", 0.1246, 0.625, 0.135], ["As", 0.3754, 0.875, 0.135], ["As", 0.6246, 0.125, 0.135], ["As", 0.8754, 0.375, 0.135], ["As", 0.6246, 0.625, 0.135], ["As", 0.8754, 0.875, 0.135], ["Al", 0.0018, 0.9954, 0.0919], ["Ga", 0.2482, 0.2531, 0.0889], ["Al", 0.0006, 0.4987, 0.088], ["Ga", 0.2519, 0.7478, 0.0888], ["Al", 0.502, 0.998, 0.0881], ["Ga", 0.7506, 0.2477, 0.0919], ["Al", 0.4935, 0.5078, 0.0886], ["Ga", 0.7509, 0.7479, 0.0902], ["As", 0.1224, 0.3755, 0.0411], ["As", 0.3757, 0.1271, 0.0423], ["As", 0.1165, 0.867, 0.0451], ["As", 0.3787, 0.6408, 0.039], ["As", 0.6194, 0.3692, 0.0492], ["As", 0.8746, 0.1176, 0.0501], ["As", 0.6285, 0.8671, 0.0436], ["As", 0.8687, 0.6202, 0.0409], ["Al", 0.9939, 0.2319, 0.0023], ["Ga", 0.2198, 0.0194, 0.0062], ["Al", 0.9789, 0.7619, 0.9975], ["Ga", 0.2696, 0.4883, 0.9991], ["Al", 0.4833, 0.2735, 0.9992], ["Ga", 0.7731, 0.98, 0.003], ["Al", 0.5375, 0.74, 0.9885], ["Ga", 0.7153, 0.5076, 0.002], ["O", 0.555, 0.8379, 0.9468], ["O", 0.2423, 0.739, 0.5119], ["Hf", 0.4785, 0.9376, 0.697], ["Hf", 0.1913, 0.1385, 0.7902], ["O", 0.3022, 0.2286, 0.7452], ["Hf", 0.0494, 0.1515, 0.6818], ["Hf", 0.0437, 0.4867, 0.6551], ["O", 0.0318, 0.4933, 0.5098], ["O", 0.4069, 0.4018, 0.8927], ["Hf", 0.3512, 0.2103, 0.6826], ["Hf", 0.5775, 0.6955, 0.6323], ["Hf", 0.4055, 0.0421, 0.8492], ["O", 0.0401, 0.9378, 0.8976], ["Hf", 0.7857, 0.9467, 0.6848], ["O", 0.9549, 0.5564, 0.7042], ["Hf", 0.8005, 0.8436, 0.567], ["Hf", 0.8794, 0.0284, 0.8494], ["O", 0.5758, 0.5364, 0.7534], ["O", 0.9589, 0.1413, 0.8957], ["O", 0.4353, 0.0864, 0.6434], ["O", 0.9897, 0.606, 0.7958], ["O", 0.1934, 0.5039, 0.8495], ["O", 0.7164, 0.3527, 0.6719], ["O", 0.5341, 0.9114, 0.8501], ["O", 0.7609, 0.5341, 0.8244], ["O", 0.4801, 0.5358, 0.508], ["Hf", 0.9133, 0.8195, 0.9106], ["O", 0.6868, 0.7043, 0.5854], ["O", 0.5065, 0.3256, 0.7088], ["O", 0.5742, 0.8626, 0.6525], ["Hf", 0.5843, 0.5179, 0.8214], ["Hf", 0.579, 0.087, 0.6037], ["O", 0.3468, 0.2174, 0.8256], ["O", 0.6895, 0.083, 0.6552], ["O", 0.5693, 0.0439, 0.4845], ["O", 0.9714, 0.0957, 0.6316], ["O", 0.8779, 0.866, 0.9743], ["Hf", 0.1305, 0.0866, 0.922], ["Hf", 0.2819, 0.9913, 0.6126], ["O", 0.4725, 0.0784, 0.9039], ["O", 0.259, 0.3504, 0.4935], ["O", 0.5231, 0.0881, 0.8013], ["O", 0.7466, 0.7799, 0.5083], ["O", 0.5582, 0.3451, 0.8146], ["O", 0.7103, 0.1242, 0.8789], ["O", 0.703, 0.0656, 0.9591], ["Hf", 0.1048, 0.5846, 0.9048], ["O", 0.4859, 0.1135, 0.7176], ["O", 0.6525, 0.9533, 0.7267], ["O", 0.1198, 0.8092, 0.7838], ["O", 0.9346, 0.8456, 0.8376], ["O", 0.6481, 0.6146, 0.462], ["Hf", 0.0255, 0.9193, 0.7441], ["O", 0.1496, 0.7253, 0.8624], ["O", 0.2045, 0.8237, 0.5994], ["O", 0.871, 0.5065, 0.626], ["O", 0.3027, 0.4972, 0.5705], ["Hf", 0.9822, 0.2923, 0.8654], ["Hf", 0.3674, 0.5087, 0.6313], ["O", 0.5611, 0.4959, 0.6281], ["O", 0.055, 0.3216, 0.6774], ["O", 0.2123, 0.5295, 0.9458], ["O", 0.0213, 0.7024, 0.9471], ["O", 0.7547, 0.0162, 0.8057], ["O", 0.8796, 0.8164, 0.7201], ["O", 0.2441, 0.9839, 0.9513], ["Hf", 0.7429, 0.3785, 0.6013], ["O", 0.4169, 0.6732, 0.6029], ["O", 0.0544, 0.9068, 0.4904], ["O", 0.1094, 0.8602, 0.696], ["O", 0.8586, 0.6689, 0.8831], ["O", 0.1169, 0.1407, 0.4708], ["Hf", 0.8748, 0.6821, 0.6752], ["Hf", 0.5144, 0.926, 0.5242], ["O", 0.6976, 0.6359, 0.6779], ["O", 0.3376, 0.3448, 0.6462], ["O", 0.1462, 0.0206, 0.5726], ["Hf", 0.4736, 0.2348, 0.7738], ["O", 0.157, 0.2657, 0.9036], ["Sc", 0.6482, 0.6241, 0.5261], ["O", 0.7259, 0.4354, 0.9477], ["O", 0.7043, 0.7636, 0.7959], ["O", 0.099, 0.1312, 0.9845], ["O", 0.0267, 0.6883, 0.6419], ["Hf", 0.3698, 0.6439, 0.5398], ["O", 0.4555, 0.6016, 0.6861], ["O", 0.7928, 0.3284, 0.8769], ["O", 0.9097, 0.0472, 0.7104], ["O", 0.4689, 0.8303, 0.7481], ["O", 0.33, 0.881, 0.6653], ["O", 0.7558, 0.4938, 0.5523], ["O", 0.8585, 0.2647, 0.5813], ["Hf", 0.4323, 0.6562, 0.7521], ["O", 0.2184, 0.5711, 0.6594], ["O", 0.4212, 0.0027, 0.5703], ["Hf", 0.266, 0.3459, 0.8643], ["Sc", 0.7148, 0.2186, 0.8242], ["O", 0.7793, 0.9166, 0.8926], ["Hf", 0.1649, 0.4023, 0.5415], ["O", 0.6118, 0.2492, 0.5946], ["Hf", 0.7442, 0.2337, 0.9329], ["O", 0.2642, 0.6196, 0.7542], ["O", 0.8867, 0.2649, 0.9653], ["Hf", 0.0787, 0.8648, 0.5479], ["O", 0.6572, 0.9642, 0.5661], ["Hf", 0.9854, 0.1406, 0.5732], ["Hf", 0.6093, 0.9702, 0.9112], ["O", 0.1186, 0.0783, 0.736], ["Hf", 0.1359, 0.8996, 0.8407], ["O", 0.6737, 0.2244, 0.7589], ["Hf", 0.6038, 0.4853, 0.6929], ["O", 0.6072, 0.5287, 0.8849], ["O", 0.0403, 0.025, 0.8092], ["O", 0.9505, 0.7377, 0.5589], ["O", 0.1189, 0.2769, 0.8221], ["O", 0.0736, 0.4882, 0.5915], ["Hf", 0.1861, 0.7506, 0.6564], ["O", 0.9236, 0.9705, 0.5572], ["O", 0.8872, 0.2013, 0.821], ["O", 0.214, 0.1156, 0.6567], ["O", 0.5722, 0.2768, 0.9519], ["O", 0.508, 0.7517, 0.5312], ["O", 0.1113, 0.2555, 0.5648], ["Sc", 0.9328, 0.557, 0.564], ["Hf", 0.6211, 0.914, 0.7918], ["Hf", 0.1543, 0.6352, 0.8032], ["O", 0.8644, 0.3659, 0.4671], ["O", 0.3955, 0.9007, 0.4715], ["O", 0.9811, 0.4619, 0.8925], ["Hf", 0.85, 0.6891, 0.8185], ["O", 0.449, 0.6264, 0.8132], ["O", 0.8214, 0.8404, 0.6354], ["O", 0.4017, 0.3979, 0.9823], ["O", 0.278, 0.9839, 0.8011], ["Sc", 0.7906, 0.5015, 0.8911], ["Hf", 0.6469, 0.2099, 0.7001], ["O", 0.5832, 0.5947, 0.9757], ["O", 0.2291, 0.0404, 0.8707], ["Hf", 0.5291, 0.4493, 0.935]]}, "definitions": "The barrier for holes is the channel's valence edge less the insulator's, and that for electrons is the insulator's conduction edge less the channel's. By our own rule, the glass's valence edge passes over one filled level for every 20 anions, which in oxides usually puts it 0.2 to 0.7 eV under the highest, and with nitrogen can put it further. Its conduction edge passes over up to as many empty levels that are spread over fewer than ten atoms.", "run_times": ["r²SCAN and HSE06 on the channel's crystal in our DFT code (8 atoms): 41 s on 16 vCPUs (AMD EPYC).", "melt, quench and vibrations of the glass with PET-MAD, 6 runs (106 atoms): 2,211 to 2,326 s each on 4 vCPUs (AMD EPYC).", "r²SCAN relaxation of the glass in our DFT code, 6 runs (106 atoms): 157 to 809 s each on 16 vCPUs (AMD EPYC, Intel Xeon).", "levels of the glass in our DFT code, once with HSE06 and twice with dielectric-dependent PBE0, 6 runs (106 atoms): 526 to 819 s each on 16 vCPUs (AMD EPYC, Intel Xeon).", "melt and quench of the insulator on the channel with PET-MAD, 10 runs (227 atoms): 1,003 to 1,336 s each on 16 vCPUs (AMD EPYC).", "r²SCAN relaxation of the stack in our DFT code, 10 runs (227 atoms): 254 to 584 s each on 16 vCPUs (Intel Xeon)."]}